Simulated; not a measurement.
{"formula": "Cs2H4TeO6", "space_group": "C2/c", "property": "spin–orbit splittings at the band edges", "method": {"name": "r²SCAN with spin–orbit coupling", "program": "dft", "known_error": "In our tests on 11 semiconductors with no atom heavier than tellurium, r²SCAN's split-off energies were typically 5% under the measured ones (in Carrier and Wei, arXiv:cond-mat/0403409), while its gaps are usually too narrow, and its spin splittings have had only one test against measurement (Sakano et al., arXiv:1205.3005)."}, "notes": ["The bands, and so the gap, were made self-consistent with spin–orbit coupling, with no atom moved.", "The crystal has an inversion, which with time reversal keeps every level twofold, so no band's spins are split.", "Coordinates of k are in the reciprocal axes of the conventional cell.", "The remaining notes are on the crystal's structure and ground state.", "The gap in r²SCAN+rVV10 is typically 20 to 30% too narrow, by our tests."], "values": {"r²SCAN_gap_without_the_coupling_eV": 3.68, "r²SCAN_gap_with_the_coupling_eV": 3.68, "valence_top_at": "near k = (0.05, 0.02, 0.28)", "conduction_bottom_at": "Γ", "valence_spin_splitting_meV": 0, "valence_spin_splitting_coefficient_α_eV_Å": 0, "conduction_spin_splitting_meV": 0, "conduction_spin_splitting_coefficient_α_eV_Å": 0}, "structure": {"cell": {"a": 7.248, "b": 12.221, "c": 9.012, "beta": 98.9}, "sites": [["Cs", "4e", 0, 0.1347, 0.25], ["Cs", "4e", 0, 0.8052, 0.25], ["H", "8f", 0.0396, 0.3779, 0.0262], ["H", "8f", 0.2028, 0.4569, 0.4876], ["Te", "4e", 0, 0.4793, 0.25], ["O", "8f", 0.0923, 0.3596, 0.1324], ["O", "8f", 0.0991, 0.4168, 0.6315], ["O", "8f", 0.2406, 0.4688, 0.3866]], "relaxed_in": "r²SCAN+rVV10", "starting_structure": "a guess, made by putting other elements into another crystal's structure, and relaxing or resizing it with learned potentials"}, "ground_state": {"method": "r²SCAN+rVV10", "program": "dft", "energy_above_hull_meV_per_atom": 0, "magnetic_order": "none"}, "notes_on_the_results": {"notes": ["Without the coupling, neither edge is a threefold level that lies clear of the other bands, so no split-off energy is given."]}, "run_times": {"this_property": ["r²SCAN single point (26 atoms, 24 k-points): 22 s on 4 vCPUs (Intel Xeon).", "r²SCAN single point (26 atoms, 96 k-points): 12 s on 16 vCPUs (Intel Xeon).", "r²SCAN single point with band energies, 2 runs (26 atoms, 24 k-points): 10 s (bands at 48 k-points) and 11 s (bands at 23 k-points) on 16 vCPUs (Intel Xeon).", "r²SCAN+SOC single point with band energies (26 atoms, 24 k-points, with a search for the band edges over many further k-points): 30 s on 16 vCPUs (Intel Xeon).", "Together these used 18 vCPU-minutes."]}}